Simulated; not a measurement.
{"formula": "ScCoP", "space_group": "Pnma", "property": "plasma frequency and Fermi velocity", "method": {"name": "r²SCAN", "program": "The DFT code and BoltzTraP2 26.3.1", "known_error": "In our tests on 28 metals, its plasma frequencies missed the measured ones by 13% in the median and were mostly too high, most of all in the magnets Fe and FeSn, at 1.7 and 2.6 times the measured."}, "notes": ["BoltzTraP2 interpolated the bands from 224 irreducible k-points. The sums over the Fermi surface are at 300 K, without spin–orbit coupling. The plasma frequency is Drude's, unscreened. All electrons are taken to have one mean free path λ, which isn't calculated. Correlations that make electrons heavier are left out.", "These are the figures of the magnetic order that is given, and can change much with that order.", "The remaining notes are on the crystal's structure and ground state.", "r²SCAN can give a metal moments that are too large, or that the real one lacks, and can choose the wrong order."], "caution": "The crystal's structure or ground state is in some doubt; see the notes after the results.", "values": {"plasma_frequency_eV": 1.68, "rms_fermi_velocity_1e5_m_per_s": 2.18, "resistivity_times_mean_free_path_1e-16_ohm_m2": 40.5, "lowest_plasma_frequency_eV": 1.55, "highest_plasma_frequency_eV": 1.79, "resistivity_times_mean_free_path_along_best_axis_1e-16_ohm_m2": 35.2, "resistivity_times_mean_free_path_along_worst_axis_1e-16_ohm_m2": 45.7, "spin_polarisation_of_current_percent": 20}, "structure": {"cell": {"a": 6.261, "b": 3.785, "c": 6.927}, "sites": [["Sc", "4c", 0.0107, 0.25, 0.1886], ["Co", "4c", 0.15, 0.25, 0.5618], ["P", "4c", 0.2817, 0.25, 0.8862]], "relaxed_in": "r²SCAN", "starting_structure": "a calculated one from the Materials Project"}, "ground_state": {"method": "r²SCAN", "program": "dft", "energy_above_hull_meV_per_atom": 0, "magnetic_order": "ferromagnetic"}, "notes_on_the_results": {"notes": ["The plasma frequency is 1.79 eV along b, 1.69 along c and 1.55 along a, with a root mean square of 1.68.", "The resistivity times λ is 35.2 × 10⁻¹⁶ Ω m² along b, 42.0 along c and 45.7 along a, with a harmonic mean of 40.5.", "The mean plasma frequency is 1.30 eV for the majority spin and 1.06 eV for the minority spin, which add in squares. In these sums the two spins have 0.14 and 0.17 states per eV and atom, with root-mean-square velocities of 2.49 and 1.87 × 10⁵ m/s. With one relaxation time, the current's spin polarisation is 20%, in favour of the majority spin.", "The remaining notes are on the crystal's structure and ground state.", "Learned potentials relaxed some other structures of this formula and put them higher, and DFT didn't calculate them, so one may still be lower."]}, "run_times": {"this_property": ["r²SCAN single point with band energies, 3 runs (12 atoms, 540 k-points, spin-polarised): from 28 s (bands at 224 k-points) to 69 s (bands at 320 k-points) on 16 vCPUs, summing to 2.6 min.", "BoltzTraP2, band interpolation and Boltzmann transport, 2 runs (12 atoms): 4 s (14 bands, 90 irreducible k-points) and 4 s (15 bands, 224 irreducible k-points) on 4 vCPUs (Intel Xeon).", "Together these used 42 vCPU-minutes."]}}